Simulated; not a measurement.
{"title": "GaH(g) → GaH*, on H-covered InN(0001)", "sort": "adsorption of a growth species", "process": "epitaxy on InN from the vapour, or its doping, pretreatment or contamination", "equation": "GaH(g) → GaH*", "surface": "H-covered InN(0001): the face that ends in In. Three top atoms in four bear H. In the equation, * marks a group on the surface.", "molecules": ["gallium monohydride"], "series": [{"series": "adsorption of a growth species, as the crystal changes (reaction: GaH(g) → GaH*; face: (0001); cover: H; with one top atom in four uncovered)", "what_changes": "the crystal", "here": "InN"}, {"series": "adsorption of a growth species, as the reaction changes (crystal: InN; face: (0001); cover: H; with one top atom in four uncovered)", "what_changes": "the reaction", "here": "GaH(g) → GaH*"}, {"series": "adsorption of a growth species, as the face changes (reaction: GaH(g) → GaH*; crystal: InN; cover: H)", "what_changes": "the face", "here": "(0001), with one top atom in four uncovered"}], "method": {"slab": "The slab has 8 atomic layers, and was built at the bulk's r²SCAN+rVV10 lattice constants. Its lowest two layers are held, as is the underside's ending of H on three dangling bonds in four and BF₃ on the fourth. The top's reconstruction and cover were chosen, and weren't tested against others. For this record DFT relaxed all but the 45 held atoms of the slab's 126 (In₄₈B₃N₄₈H₁₈F₉), in a periodic cell of 12.25 by 12.25 Å at 120° (1.30 nm²) that is 27.5 Å high.", "dft": "Plane-wave PAW DFT in our DFT code, with a cutoff of 570 eV (around which the plane waves fade out), a 2×2 mesh of k-points shifted from Γ by 0.5 and 0.5 of a step, Gaussian smearing of 0.02 eV and a dipole correction. Each gas is one molecule in a box, at the same cutoff. Structures were converged on r²SCAN+rVV10's own forces, to 0.03 eV/Å unless a doubt says otherwise, by our optimiser, in which a learned potential only chooses the next point. Each energy is then a single point with a search for lower electronic states, magnetic ones included. The values in HSE06-D3(BJ), rev-vdW-DF2, RPBE and ωB97M-V are such single points on r²SCAN+rVV10's structures, and not those methods' own minima or saddles. RPBE has no dispersion term, so can put a state that dispersion binds, as it does a large adsorbed molecule, far too high.", "search": "Where a state's sites or forms were searched, that was done with the potential PET-MAD (PET-MAD-S 1.6, learned from r²SCAN without spin), with D3(BJ) added. DFT relaxed the lowest few, and its lowest is given, passing over any that were seen to have split or swapped atoms. A lower form may exist."}, "known_errors": ["This sort of step hasn't been checked against measurements. Where 17 of our saddles' energies from the gas were set against experiments, mostly for small molecules on silicon and metals, r²SCAN+rVV10 was off by 0.38 eV on average (70% of their mean size), and too low in 16. On the same structures the error was 0.30 eV (55%) in rev-vdW-DF2, 0.28 eV (51%) in RPBE.", "On our structures, mostly of non-metals, VASP's single points repeated 133 of r²SCAN+rVV10's barriers to 0.008 eV on average (1% of their mean size), and 159 reaction energies to 0.012 eV (1%). A finer k-mesh moved such values by under 0.01 eV on average (under 1%), and by 0.17 eV at most.", "Energies are electronic ones, extrapolated to no smearing, with no zero-point, thermal or entropy terms and no spin–orbit coupling. They hold for this slab and coverage, and the slab's size wasn't varied for this case."], "values": [{"quantity": "adsorption energy", "definition": "The energy with the molecule in the lowest place that was found, less that of the surface and the molecule apart, so it's negative where it binds. No path from the gas was calculated. Forms in which it takes a covering atom from the surface, which can lie lower, were passed over.", "eV": {"r²SCAN+rVV10": -2.64, "HSE06-D3(BJ)": -2.58, "rev-vdW-DF2": -2.17, "RPBE": -1.72}, "agreement": "The slab's 3 methods with dispersion agree on the sign, and span 0.47 eV, or 18% of r²SCAN+rVV10's value. RPBE, without dispersion, has the same sign as r²SCAN+rVV10."}], "states": {"about": "All of these are r²SCAN+rVV10's, unless a key names another method. An atom's number is its place in the cell, and a bonded neighbour is any atom within about 1.3 times the sum of the covalent radii, which at a saddle can be a mere contact. A slab's gap and edges are those of the whole thin slab at its k-points, surface states and underside included, so they aren't the material's own. Those points omit Γ, so they can overstate even the slab's gap, and serve only to compare states. Where a molecule has no bound empty level, its LUMO is a state of its box. The dipole is the whole cell's, and is positive where its positive end is on top.", "each": [{"state": "the surface", "formula": "In₄₈B₃N₄₈H₁₈F₉", "forms_relaxed_by_dft": 1, "gap_eV": {"r²SCAN+rVV10": 1.37, "HSE06-D3(BJ)": 1.99}, "band_edges_from_the_vacuum_eV": {"r²SCAN+rVV10": {"highest_filled": -6.63, "lowest_empty": -5.27}, "HSE06-D3(BJ)": {"highest_filled": -7.07, "lowest_empty": -5.08}}, "dipole_e_Å": 0.77}, {"state": "GaH in the gas", "formula": "GaH", "bonded_neighbours_Å": {"Ga1": "H2 1.67", "H2": "Ga1 1.67"}, "bader_charges_e": {"Ga1": 0.51, "H2": -0.51}, "homo_lumo_gap_eV": {"r²SCAN+rVV10": 3.02, "HSE06-D3(BJ)": 3.52}}, {"state": "GaH on the surface", "formula": "GaIn₄₈B₃N₄₈H₁₉F₉", "forms_relaxed_by_dft": 5, "bonded_neighbours_Å": {"Ga127": "H128 1.55, H120 1.78, H125 1.78, In10 2.63", "H128": "Ga127 1.55"}, "bader_charges_e": {"Ga127": 0.72, "H128": -0.32}, "gap_eV": {"r²SCAN+rVV10": 1.19, "HSE06-D3(BJ)": 1.67}, "band_edges_from_the_vacuum_eV": {"r²SCAN+rVV10": {"highest_filled": -6.29, "lowest_empty": -5.09}, "HSE06-D3(BJ)": {"highest_filled": -6.58, "lowest_empty": -4.91}}, "dipole_e_Å": 0.9, "positions_Å": "In10 4.07 7.04 17.40; H120 1.62 5.35 19.01; H125 3.82 4.07 19.01; Ga127 3.29 5.69 19.52; H128 3.21 5.56 21.06"}]}, "run_times": ["relaxations with the learned potential PET-MAD and D3(BJ) (128 atoms): 97 s on 8 vCPUs (AMD EPYC).", "r²SCAN+rVV10 relaxation in our DFT code, with the learned potential PET-MAD choosing the steps, 6 runs (126 to 128 atoms): 77 to 633 s each on 16 vCPUs (AMD EPYC, AMD EPYC 9R45, Intel Xeon).", "r²SCAN+rVV10 single point in our DFT code, with a search for lower electronic states, 6 runs (126 to 128 atoms): 192 to 524 s each on 16 vCPUs (AMD EPYC, AMD EPYC 9755, Intel Xeon).", "rev-vdW-DF2 single point in our DFT code, with a search for lower electronic states, 2 runs (126 to 128 atoms): 177 to 287 s each on 16 vCPUs (AMD EPYC, Intel Xeon 6975P-C).", "RPBE single point in our DFT code, with a search for lower electronic states, 2 runs (126 to 128 atoms): 140 to 166 s each on 16 vCPUs (Intel Xeon, Intel Xeon 6975P-C).", "HSE06-D3(BJ) single point in our DFT code, with a search for lower electronic states (126 atoms): 1,458 s on 16 vCPUs (AMD EPYC).", "a run of our DFT code that needed more memory (126 atoms): 1,244 s on 16 vCPUs (AMD EPYC).", "ωB97M-V single point in our DFT code, with a search for lower electronic states (126 atoms): 3,517 s on 32 vCPUs (AMD EPYC 9755).", "r²SCAN+rVV10 relaxation of a molecule in our DFT code, with the learned potential PET-MAD choosing the steps (2 atoms): 35 s on 8 vCPUs (AMD EPYC).", "r²SCAN+rVV10 single point of a molecule in our DFT code, with a search for lower electronic states (2 atoms): 52 s on 8 vCPUs (AMD EPYC).", "rev-vdW-DF2 single point of a molecule in our DFT code, with a search for lower electronic states (2 atoms): 16 s on 8 vCPUs (AMD EPYC).", "RPBE single point of a molecule in our DFT code, with a search for lower electronic states (2 atoms): 9 s on 8 vCPUs (AMD EPYC).", "HSE06-D3(BJ) single point of a molecule in our DFT code, with a search for lower electronic states (2 atoms): 16 s on 8 vCPUs (AMD EPYC).", "ωB97M-V single point of a molecule in our DFT code, with a search for lower electronic states (2 atoms): 58 s on 8 vCPUs (AMD EPYC).", "HSE06-D3(BJ) single point in our DFT code, with a search for lower electronic states (128 atoms): 32 s on one H100."]}